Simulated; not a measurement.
{"series": "A radical breaks one of a surface atom's bonds (the etchant: X; the surface: Ge(100)-(2×1), with one X on each dimer atom; the site: 1; the bond: to *GeX (a dimer bond); the atom's end groups: X; the atom's bonds to the solid: 3; the atom that the radical attacks: the reacting one)", "what_changes": "the halogen X", "about": "These values are gathered from the members' own records, and the series may have further members that aren't given here. A pair of members is compared in the methods that have both. The methods disagree on it if two put it in opposite orders, each by more than any stated margin, and it's otherwise too close to tell if one is within that margin. Signs are counted likewise. A percentage is null where the mean size is within the margin. Agreement between methods doesn't show that they're right.", "quantities": [{"quantity": "the reaction energy, in eV", "methods_and_checks": ["Plane-wave PAW DFT on slabs in the DFT code, with no zero-point terms. A learned potential proposed the structures, r²SCAN+rVV10 converged them, and any other method is a single point on those. For five abstractions of H from silanes and germane by H or Br atoms in the gas, whose measured activation energies are 0.03 to 0.22 eV, r²SCAN+rVV10 and HSE06-D3(BJ) gave no barrier, and CCSD(T) on r²SCAN+rVV10's paths was 67% too low, so all missed our mark. The highest step of one atom's removal didn't predict the measured activation energies of eight whole etches of Si and SiO₂, and missed our mark. Three of those, all by halogens or their atoms, had a stage for which no path to a stable product was found, and the other five were off by 0.8 eV on average (about 80%). RPBE has no dispersion term, so can put a state that dispersion binds, as it does a large adsorbed molecule, far too high. The methods' agreement is therefore also counted without it. A value “on a cluster” is a hybrid's on the slab, corrected to the named method on a cluster that is cut from it, and so isn't independent of that hybrid's."], "members": [{"member": "F", "note": "Its own record lists a doubt.", "r²SCAN+rVV10": -3.74, "HSE06-D3(BJ)": -3.45, "rev-vdW-DF2": -3.93, "RPBE": -3.29, "ωB97M-V on a cluster": -3.65}, {"member": "Cl", "note": "Its own record lists a doubt.", "r²SCAN+rVV10": -1.74, "HSE06-D3(BJ)": -1.67, "rev-vdW-DF2": -1.75, "RPBE": -0.96, "ωB97M-V on a cluster": -1.7}, {"member": "Br", "note": "Its own record lists a doubt. One of its states has partly filled levels, and so no true spin state. Its path ends as Ge49–Br81–Ge52, with the radical bridging the two atoms whose bond has parted.", "r²SCAN+rVV10": -0.91, "HSE06-D3(BJ)": -0.88, "rev-vdW-DF2": -0.94, "RPBE": 0.01, "ωB97M-V on a cluster": -0.78}, {"member": "I", "note": "Other bonds changed too, so its value isn't this step's. In its product one of the surface's halogens bridges two atoms."}], "agreement": {"margin": 0.03, "all methods but RPBE and ωB97M-V on a cluster": {"on_each_member's_sign": {"agree": 3, "disagree": 0}, "on_each_pair's_order": {"agree": 3, "disagree": 0}}, "all methods": {"on_each_member's_sign": {"agree": 2, "disagree": 0, "too_close_to_tell": 1}, "on_each_pair's_order": {"agree": 3, "disagree": 0}}, "HSE06-D3(BJ) against r²SCAN+rVV10": {"on_each_member's_sign": {"agree": 3, "disagree": 0}, "on_each_pair's_order": {"agree": 3, "disagree": 0}, "mean_difference": 0.13, "mean_absolute_difference_as_percent_of_the_mean_size": 6.1, "mean_absolute_difference_in_changes_between_members_as_percent_of_their_mean_size": 9.2}, "rev-vdW-DF2 against r²SCAN+rVV10": {"on_each_member's_sign": {"agree": 3, "disagree": 0}, "on_each_pair's_order": {"agree": 3, "disagree": 0}, "mean_difference": -0.0767, "mean_absolute_difference_as_percent_of_the_mean_size": 3.6, "mean_absolute_difference_in_changes_between_members_as_percent_of_their_mean_size": 6.4}, "RPBE against r²SCAN+rVV10": {"on_each_member's_sign": {"agree": 2, "disagree": 0, "too_close_to_tell": 1}, "on_each_pair's_order": {"agree": 3, "disagree": 0}, "mean_difference": 0.717, "mean_absolute_difference_as_percent_of_the_mean_size": 33.6, "mean_absolute_difference_in_changes_between_members_as_percent_of_their_mean_size": 16.6}, "ωB97M-V on a cluster against r²SCAN+rVV10": {"on_each_member's_sign": {"agree": 3, "disagree": 0}, "on_each_pair's_order": {"agree": 3, "disagree": 0}, "mean_difference": 0.0867, "mean_absolute_difference_as_percent_of_the_mean_size": 4.1, "mean_absolute_difference_in_changes_between_members_as_percent_of_their_mean_size": 3.2}}}, {"quantity": "the adsorption energy, in eV", "methods_and_checks": ["Plane-wave PAW DFT on slabs in the DFT code, with no zero-point terms. A learned potential proposed the structures, r²SCAN+rVV10 converged them, and any other method is a single point on those. For five abstractions of H from silanes and germane by H or Br atoms in the gas, whose measured activation energies are 0.03 to 0.22 eV, r²SCAN+rVV10 and HSE06-D3(BJ) gave no barrier, and CCSD(T) on r²SCAN+rVV10's paths was 67% too low, so all missed our mark. The highest step of one atom's removal didn't predict the measured activation energies of eight whole etches of Si and SiO₂, and missed our mark. Three of those, all by halogens or their atoms, had a stage for which no path to a stable product was found, and the other five were off by 0.8 eV on average (about 80%). RPBE has no dispersion term, so can put a state that dispersion binds, as it does a large adsorbed molecule, far too high. The methods' agreement is therefore also counted without it. A value “on a cluster” is a hybrid's on the slab, corrected to the named method on a cluster that is cut from it, and so isn't independent of that hybrid's."], "members": [{"member": "Br", "note": "Its own record lists a doubt. One of its states has partly filled levels, and so no true spin state.", "r²SCAN+rVV10": -0.4, "HSE06-D3(BJ)": -0.32, "rev-vdW-DF2": -0.49, "RPBE": 0.28, "ωB97M-V on a cluster": -0.19}, {"member": "I", "note": "Its own record lists a doubt. In its product one of the surface's halogens bridges two atoms.", "r²SCAN+rVV10": -0.58, "HSE06-D3(BJ)": -0.58, "rev-vdW-DF2": -0.68, "RPBE": -0.31, "ωB97M-V on a cluster": -0.33}], "agreement": {"margin": 0.03, "all methods but RPBE and ωB97M-V on a cluster": {"on_each_member's_sign": {"agree": 2, "disagree": 0}, "on_each_pair's_order": {"agree": 1, "disagree": 0}}, "all methods": {"on_each_member's_sign": {"agree": 1, "disagree": 1}, "on_each_pair's_order": {"agree": 1, "disagree": 0}}, "HSE06-D3(BJ) against r²SCAN+rVV10": {"on_each_member's_sign": {"agree": 2, "disagree": 0}, "on_each_pair's_order": {"agree": 1, "disagree": 0}, "mean_difference": 0.04, "mean_absolute_difference_as_percent_of_the_mean_size": 8.2, "mean_absolute_difference_in_changes_between_members_as_percent_of_their_mean_size": 44.4}, "rev-vdW-DF2 against r²SCAN+rVV10": {"on_each_member's_sign": {"agree": 2, "disagree": 0}, "on_each_pair's_order": {"agree": 1, "disagree": 0}, "mean_difference": -0.095, "mean_absolute_difference_as_percent_of_the_mean_size": 19.4, "mean_absolute_difference_in_changes_between_members_as_percent_of_their_mean_size": 5.6}, "RPBE against r²SCAN+rVV10": {"on_each_member's_sign": {"agree": 1, "disagree": 1}, "on_each_pair's_order": {"agree": 1, "disagree": 0}, "mean_difference": 0.475, "mean_absolute_difference_as_percent_of_the_mean_size": 96.9, "mean_absolute_difference_in_changes_between_members_as_percent_of_their_mean_size": 227.8}, "ωB97M-V on a cluster against r²SCAN+rVV10": {"on_each_member's_sign": {"agree": 2, "disagree": 0}, "on_each_pair's_order": {"agree": 1, "disagree": 0}, "mean_difference": 0.23, "mean_absolute_difference_as_percent_of_the_mean_size": 46.9, "mean_absolute_difference_in_changes_between_members_as_percent_of_their_mean_size": 22.2}}}]}